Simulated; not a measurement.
{"material": "amorphous Zr₀.₆Si₀.₄O₂ on InGaAs₂", "family": "amorphous insulators on silicon, germanium and other cubic channels", "design": {"channel": "InGaAs2", "host": "Zr", "guest": "Si", "share": 0.4, "nitrogen": 0}, "what": "one periodic stack of amorphous Zr₀.₆Si₀.₄O₂ and InGaAs₂(001), with two interfaces", "formula": "Ga24In24Zr30As40O112Si20", "method": "A stack is periodic, with two abrupt interfaces on InGaAs₂(001), and has no native oxide, interlayer, hydrogen or fixed charge. Both of the channel's faces end in Ga and In. The insulator has just enough extra anions to take the electrons of the faces' cut bonds. The channel is an unstrained, ordered cell of eight atoms, and not a random alloy. The insulator was melted and quenched between the faces by the learned potential PET-MAD, with every mass set to 25 u, under restraints that keep the channel whole, its back bonds free of anions, the anions apart and the film unpolarised. Then r²SCAN relaxed it for up to about eight steps at one k-point, with the channel's inner planes held, and lined up the two sides by the potentials at their atoms. The insulator's edges are medians over 6 cells of the glass alone, which PET-MAD quenched and r²SCAN relaxed. They are from PBE0 with 1/ε∞ of exact exchange, in one snapshot of PET-MAD's zero-point and 300 K vibrations. The channel's edges are HSE06's at r²SCAN's lattice, with the valence edge raised as spin–orbit coupling raises r²SCAN's. The code is our DFT code, but for the channel's lattice and spin–orbit shift and the glass's ε∞, which are VASP's.", "check_against_measurements": {"summary": "This method failed its check, against internal photoemission from one group on 12 channels and photoemission from seven groups on silicon. Between channels, a change in the insulator's conduction edge over the channel's valence edge was 0.68 eV off (root mean square), where 0.5 was allowed and predicting no change gives 0.70. A change of insulator was 0.69 eV off for electrons, against 0.64, and 0.87 for holes, against 0.92. Without silica, both were about twice as far off as predicting no change. Against internal photoemission, the conduction edges of insulators other than silica lay 0.5 eV too low on silicon, on average, and 0.5 eV too high on germanium. Barriers for holes were 0.7 eV too high on average, and Al₂O₃'s and HfO₂'s on silicon 0.9 to 2.3 eV too high. Nine of the alloy channels weren't compared, SiGe among them. The channel's gap, which the barrier for electrons subtracts, is unchecked, as are the density, the permittivity and the bonds.", "properties": {}}, "caveats": ["The potential feels no long-range field, and it sets where the ions near the interface end up, and so the interface's dipole. Melting eight pairs again in r²SCAN moved their mean barriers by up to 0.7 eV, and the standard errors leave that out.", "A stack has a gap if r²SCAN gives it over 0.3 eV at its one k-point. The others are averaged in, and the mean is unsound if they are the majority.", "By our own rule, a cell is partly crystallised if its cations' strongest Bragg peak is over half a perfect crystal's. Glassy ones have 0.15 to 0.4 of it, and some lie between.", "The hybrid's gaps of these glasses can miss those of real films by about 2 eV either way. Silica's is 9.9 eV against a measured 8.9 (Afanas'ev and Stesmans, 2000)."], "this_stack": {"electron_barrier_ev": 2.862, "hole_barrier_ev": 3.344, "r2scan_gap_at_one_k_point_ev": 1.33}, "mean_of_all_stacks": {"electron_barrier_ev": 3.076, "hole_barrier_ev": 3.131, "percent_with_a_gap": 100.0}, "partly_crystallised": false, "strongest_bragg_peak_of_the_cations": 0.164, "mean_atom_of_the_channel_faces": {"bonds_to_insulator_anions": 2.188, "bonds_to_insulator_cations": 0.0, "bonds_along_the_face": 0.0, "share_with_under_four_bonds": 0.0}, "largest_force_left_ev_angstrom": 0.287, "quench_ps": 13.8, "structure_from_learned_potential": {"lattice_angstrom": [[11.782, 0.0, 0.0], [0.0, 11.782, 0.0], [0.0, 0.0, 33.595]], "sites_fractional": [["Ga", 0.0331, 0.9953, 0.4304], ["In", 0.2322, 0.2402, 0.4418], ["Ga", 0.9804, 0.4936, 0.4237], ["In", 0.2954, 0.7487, 0.4488], ["Ga", 0.476, 0.9786, 0.4462], ["In", 0.7741, 0.2572, 0.4424], ["Ga", 0.5488, 0.5353, 0.4422], ["In", 0.736, 0.7792, 0.4474], ["As", 0.1202, 0.3739, 0.3929], ["As", 0.3857, 0.1276, 0.4007], ["As", 0.1352, 0.8492, 0.3961], ["As", 0.4025, 0.6237, 0.3966], ["As", 0.6183, 0.3691, 0.4006], ["As", 0.8918, 0.12, 0.3958], ["As", 0.606, 0.8806, 0.3967], ["As", 0.8742, 0.6477, 0.3924], ["Ga", 0.9996, 0.2477, 0.3499], ["In", 0.253, 0.0004, 0.3536], ["Ga", 0.0031, 0.7498, 0.35], ["In", 0.2579, 0.5058, 0.3514], ["Ga", 0.4991, 0.2502, 0.3541], ["In", 0.7491, 1.0, 0.3521], ["Ga", 0.5024, 0.7516, 0.3505], ["In", 0.7489, 0.5008, 0.353], ["As", 0.1151, 0.125, 0.3069], ["As", 0.385, 0.375, 0.3069], ["As", 0.1151, 0.625, 0.3069], ["As", 0.385, 0.875, 0.3069], ["As", 0.6151, 0.125, 0.3069], ["As", 0.885, 0.375, 0.3069], ["As", 0.6151, 0.625, 0.3069], ["As", 0.885, 0.875, 0.3069], ["Ga", 0.0, 0.0, 0.263], ["In", 0.25, 0.25, 0.263], ["Ga", 0.0, 0.5, 0.263], ["In", 0.25, 0.75, 0.263], ["Ga", 0.5, 0.0, 0.263], ["In", 0.75, 0.25, 0.263], ["Ga", 0.5, 0.5, 0.263], ["In", 0.75, 0.75, 0.263], ["As", 0.1151, 0.375, 0.2192], ["As", 0.385, 0.125, 0.2192], ["As", 0.1151, 0.875, 0.2192], ["As", 0.385, 0.625, 0.2192], ["As", 0.6151, 0.375, 0.2192], ["As", 0.885, 0.125, 0.2192], ["As", 0.6151, 0.875, 0.2192], ["As", 0.885, 0.625, 0.2192], ["Ga", 0.0, 0.25, 0.1753], ["In", 0.25, 0.0, 0.1753], ["Ga", 0.0, 0.75, 0.1753], ["In", 0.25, 0.5, 0.1753], ["Ga", 0.5, 0.25, 0.1753], ["In", 0.75, 0.0, 0.1753], ["Ga", 0.5, 0.75, 0.1753], ["In", 0.75, 0.5, 0.1753], ["As", 0.1151, 0.125, 0.1315], ["As", 0.385, 0.375, 0.1315], ["As", 0.1151, 0.625, 0.1315], ["As", 0.385, 0.875, 0.1315], ["As", 0.6151, 0.125, 0.1315], ["As", 0.885, 0.375, 0.1315], ["As", 0.6151, 0.625, 0.1315], ["As", 0.885, 0.875, 0.1315], ["Ga", 0.0064, 0.9993, 0.0854], ["In", 0.247, 0.2498, 0.0882], ["Ga", 0.0015, 0.4951, 0.0885], ["In", 0.256, 0.7498, 0.0847], ["Ga", 0.496, 0.0003, 0.0903], ["In", 0.7513, 0.254, 0.0882], ["Ga", 0.4991, 0.506, 0.0859], ["In", 0.754, 0.7457, 0.089], ["As", 0.1155, 0.3759, 0.0432], ["As", 0.3692, 0.1079, 0.047], ["As", 0.1238, 0.8739, 0.0379], ["As", 0.3941, 0.6336, 0.0383], ["As", 0.6225, 0.3814, 0.0436], ["As", 0.8975, 0.1444, 0.0448], ["As", 0.6107, 0.8723, 0.05], ["As", 0.8878, 0.6174, 0.0456], ["Ga", 0.0192, 0.2502, 0.9947], ["In", 0.2238, 0.0243, 0.9883], ["Ga", 0.0274, 0.709, 0.0025], ["In", 0.2602, 0.4919, 0.0015], ["Ga", 0.4796, 0.255, 0.0161], ["In", 0.7674, 0.9893, 0.0193], ["Ga", 0.5298, 0.7584, 0.9951], ["In", 0.7306, 0.5344, 0.9988], ["Si", 0.687, 0.0412, 0.5047], ["O", 0.1498, 0.6982, 0.8036], ["Zr", 0.5451, 0.4104, 0.687], ["Zr", 0.6351, 0.9983, 0.8355], ["O", 0.6072, 0.5009, 0.7378], ["Si", 0.9331, 0.8886, 0.9489], ["O", 0.8274, 0.6621, 0.631], ["O", 0.7929, 0.1957, 0.5905], ["Zr", 0.8251, 0.5444, 0.4907], ["Zr", 0.8776, 0.5157, 0.6029], ["O", 0.5502, 0.7132, 0.8867], ["Si", 0.8234, 0.2063, 0.8368], ["Zr", 0.004, 0.7738, 0.8103], ["O", 0.7442, 0.1717, 0.4987], ["Si", 0.254, 0.629, 0.8225], ["O", 0.1519, 0.9811, 0.7268], ["O", 0.738, 0.9348, 0.7157], ["O", 0.6734, 0.0259, 0.9678], ["O", 0.2626, 0.5491, 0.6556], ["O", 0.3454, 0.4143, 0.5206], ["Zr", 0.6421, 0.813, 0.7425], ["O", 0.7839, 0.077, 0.8307], ["O", 0.4898, 0.378, 0.8993], ["O", 0.9349, 0.0225, 0.555], ["Zr", 0.0687, 0.1028, 0.5115], ["O", 0.3036, 0.5321, 0.7919], ["Si", 0.5477, 0.8524, 0.6522], ["O", 0.8292, 0.8362, 0.5783], ["Zr", 0.5365, 0.2923, 0.8498], ["Si", 0.0275, 0.0053, 0.7447], ["O", 0.7262, 0.4056, 0.688], ["O", 0.0109, 0.5587, 0.4747], ["O", 0.9595, 0.3655, 0.5774], ["O", 0.7563, 0.6916, 0.7413], ["O", 0.4821, 0.8503, 0.9527], ["O", 0.899, 0.6494, 0.8205], ["O", 0.9996, 0.9561, 0.4833], ["O", 0.9191, 0.7447, 0.9524], ["O", 0.1818, 0.0651, 0.5512], ["O", 0.3373, 0.0247, 0.8087], ["Zr", 0.4123, 0.8563, 0.8012], ["Si", 0.8804, 0.6325, 0.9217], ["O", 0.0031, 0.6004, 0.9043], ["Si", 0.9862, 0.3934, 0.6946], ["O", 0.8533, 0.9742, 0.9226], ["O", 0.9452, 0.5109, 0.7135], ["O", 0.0645, 0.9092, 0.9334], ["O", 0.9254, 0.3745, 0.6513], ["O", 0.6842, 0.0237, 0.5533], ["Zr", 0.0944, 0.3573, 0.6112], ["O", 0.1202, 0.3873, 0.6819], ["Si", 0.7493, 0.0655, 0.929], ["Zr", 0.7587, 0.2834, 0.644], ["Zr", 0.1949, 0.0954, 0.6083], ["O", 0.4734, 0.5666, 0.4881], ["Si", 0.6744, 0.7155, 0.8662], ["O", 0.5082, 0.4159, 0.8125], ["O", 0.4616, 0.9365, 0.8658], ["O", 0.8427, 0.4675, 0.8657], ["O", 0.2331, 0.2856, 0.5807], ["O", 0.3406, 0.2447, 0.8315], ["O", 0.8748, 0.2555, 0.7963], ["O", 0.0836, 0.3407, 0.7859], ["O", 0.1122, 0.1505, 0.9678], ["O", 0.3156, 0.8493, 0.7548], ["O", 0.4573, 0.7805, 0.6264], ["O", 0.2126, 0.5401, 0.8567], ["Zr", 0.4649, 0.1377, 0.6742], ["Si", 0.2803, 0.9389, 0.7204], ["Si", 0.8092, 0.5458, 0.8273], ["O", 0.7815, 0.696, 0.8972], ["Zr", 0.8075, 0.0235, 0.5929], ["Zr", 0.4043, 0.1657, 0.7728], ["O", 0.9161, 0.5714, 0.5477], ["O", 0.1059, 0.7323, 0.6695], ["O", 0.79, 0.0936, 0.6563], ["O", 0.5322, 0.9874, 0.6583], ["O", 0.2472, 0.4335, 0.9397], ["Si", 0.7983, 0.7919, 0.6229], ["O", 0.3936, 0.5928, 0.563], ["O", 0.7992, 0.4743, 0.787], ["O", 0.3349, 0.115, 0.6388], ["O", 0.4602, 0.1547, 0.8925], ["Zr", 0.7809, 0.5279, 0.7321], ["O", 0.0531, 0.764, 0.5353], ["O", 0.9876, 0.9, 0.7723], ["Si", 0.1886, 0.8303, 0.6472], ["O", 0.9132, 0.9168, 0.9947], ["O", 0.0786, 0.1996, 0.6289], ["O", 0.7773, 0.1986, 0.9341], ["O", 0.2892, 0.6843, 0.9207], ["O", 0.8278, 0.5172, 0.9446], ["O", 0.8412, 0.7258, 0.4933], ["Zr", 0.0837, 0.6046, 0.5242], ["Zr", 0.3822, 0.3003, 0.9331], ["O", 0.954, 0.289, 0.7243], ["O", 0.5129, 0.5246, 0.6462], ["O", 0.9414, 0.0231, 0.7082], ["O", 0.2572, 0.6252, 0.5002], ["O", 0.2924, 0.3009, 0.7582], ["O", 0.685, 0.6067, 0.8359], ["Zr", 0.484, 0.5456, 0.7743], ["O", 0.121, 0.0627, 0.8768], ["Zr", 0.402, 0.6255, 0.6199], ["O", 0.8637, 0.8942, 0.6488], ["Zr", 0.9147, 0.857, 0.5232], ["Si", 0.154, 0.6267, 0.642], ["O", 0.1313, 0.3346, 0.865], ["O", 0.364, 0.0504, 0.7232], ["O", 0.0361, 0.1232, 0.77], ["Zr", 0.3216, 0.0726, 0.8677], ["O", 0.5657, 0.0464, 0.4832], ["Si", 0.2331, 0.351, 0.5374], ["O", 0.2591, 0.2062, 0.908], ["O", 0.964, 0.2328, 0.5114], ["O", 0.2864, 0.8697, 0.6785], ["Zr", 0.5059, 0.037, 0.9374], ["Zr", 0.0891, 0.22, 0.9034], ["O", 0.4067, 0.4965, 0.7223], ["Si", 0.989, 0.2529, 0.7693], ["O", 0.7647, 0.9351, 0.4884], ["O", 0.7543, 0.4206, 0.5205], ["O", 0.2495, 0.8977, 0.8822], ["O", 0.2313, 0.7242, 0.6155], ["O", 0.3858, 0.3171, 0.6746], ["O", 0.1299, 0.1015, 0.4534], ["O", 0.5121, 0.7156, 0.7778], ["O", 0.0311, 0.8531, 0.8606], ["O", 0.717, 0.279, 0.8578], ["O", 0.3376, 0.017, 0.9408], ["O", 0.5629, 0.9292, 0.7842], ["Zr", 0.8346, 0.2865, 0.5418], ["O", 0.6932, 0.8372, 0.8444], ["O", 0.3779, 0.353, 0.9926], ["Zr", 0.281, 0.3956, 0.7069], ["O", 0.5923, 0.2555, 0.6547], ["O", 0.6839, 0.6012, 0.4587], ["O", 0.6503, 0.0396, 0.8963], ["O", 0.5495, 0.7915, 0.6959], ["O", 0.9206, 0.227, 0.8723], ["O", 0.1379, 0.9388, 0.6264], ["O", 0.6396, 0.6654, 0.9797], ["O", 0.5428, 0.147, 0.8149], ["O", 0.1953, 0.2627, 0.5029], ["O", 0.4991, 0.1884, 0.966], ["Si", 0.1158, 0.9267, 0.8876], ["Si", 0.828, 0.9867, 0.6847], ["Zr", 0.2244, 0.3707, 0.8168], ["O", 0.0591, 0.5482, 0.6212], ["O", 0.7485, 0.4113, 0.6041], ["Zr", 0.4038, 0.7896, 0.8998], ["O", 0.1501, 0.458, 0.5511], ["O", 0.863, 0.4143, 0.4499], ["O", 0.1254, 0.6114, 0.9778], ["O", 0.5066, 0.2146, 0.7299], ["Si", 0.3694, 0.5515, 0.5176], ["O", 0.3769, 0.8848, 0.4702], ["Zr", 0.1692, 0.569, 0.9167], ["O", 0.3497, 0.7216, 0.8374], ["O", 0.6683, 0.8304, 0.6296], ["O", 0.9799, 0.3157, 0.9433], ["Zr", 0.8375, 0.3468, 0.9079]]}, "structure_after_r2scan": {"lattice_angstrom": [[11.782, 0.0, 0.0], [0.0, 11.782, 0.0], [0.0, 0.0, 33.595]], "sites_fractional": [["Ga", 0.0271, 0.993, 0.4276], ["In", 0.2257, 0.2391, 0.4416], ["Ga", 0.9813, 0.4998, 0.4215], ["In", 0.2878, 0.7409, 0.4473], ["Ga", 0.4663, 0.9766, 0.4436], ["In", 0.7877, 0.2554, 0.4472], ["Ga", 0.5433, 0.5278, 0.4417], ["In", 0.7283, 0.7775, 0.4454], ["As", 0.1184, 0.3745, 0.3922], ["As", 0.3823, 0.1305, 0.4002], ["As", 0.1324, 0.8461, 0.3952], ["As", 0.4009, 0.6206, 0.3954], ["As", 0.6213, 0.362, 0.4024], ["As", 0.8883, 0.1209, 0.3947], ["As", 0.6, 0.8799, 0.3951], ["As", 0.8716, 0.651, 0.3907], ["Ga", 0.9983, 0.2477, 0.3497], ["In", 0.2518, 0.9996, 0.3539], ["Ga", 0.0018, 0.7506, 0.3487], ["In", 0.2565, 0.5045, 0.3511], ["Ga", 0.5006, 0.252, 0.3543], ["In", 0.7465, 0.9988, 0.3521], ["Ga", 0.5002, 0.7497, 0.3499], ["In", 0.7454, 0.4974, 0.3542], ["As", 0.1151, 0.125, 0.3069], ["As", 0.385, 0.375, 0.3069], ["As", 0.1151, 0.625, 0.3069], ["As", 0.385, 0.875, 0.3069], ["As", 0.6151, 0.125, 0.3069], ["As", 0.885, 0.375, 0.3069], ["As", 0.6151, 0.625, 0.3069], ["As", 0.885, 0.875, 0.3069], ["Ga", 0.0, 0.0, 0.263], ["In", 0.25, 0.25, 0.263], ["Ga", 0.0, 0.5, 0.263], ["In", 0.25, 0.75, 0.263], ["Ga", 0.5, 0.0, 0.263], ["In", 0.75, 0.25, 0.263], ["Ga", 0.5, 0.5, 0.263], ["In", 0.75, 0.75, 0.263], ["As", 0.1151, 0.375, 0.2192], ["As", 0.385, 0.125, 0.2192], ["As", 0.1151, 0.875, 0.2192], ["As", 0.385, 0.625, 0.2192], ["As", 0.6151, 0.375, 0.2192], ["As", 0.885, 0.125, 0.2192], ["As", 0.6151, 0.875, 0.2192], ["As", 0.885, 0.625, 0.2192], ["Ga", 0.0, 0.25, 0.1753], ["In", 0.25, 0.0, 0.1753], ["Ga", 0.0, 0.75, 0.1753], ["In", 0.25, 0.5, 0.1753], ["Ga", 0.5, 0.25, 0.1753], ["In", 0.75, 0.0, 0.1753], ["Ga", 0.5, 0.75, 0.1753], ["In", 0.75, 0.5, 0.1753], ["As", 0.1151, 0.125, 0.1315], ["As", 0.385, 0.375, 0.1315], ["As", 0.1151, 0.625, 0.1315], ["As", 0.385, 0.875, 0.1315], ["As", 0.6151, 0.125, 0.1315], ["As", 0.885, 0.375, 0.1315], ["As", 0.6151, 0.625, 0.1315], ["As", 0.885, 0.875, 0.1315], ["Ga", 0.0053, 0.9998, 0.0847], ["In", 0.2457, 0.2498, 0.0874], ["Ga", 0.9995, 0.4959, 0.0878], ["In", 0.2545, 0.751, 0.0843], ["Ga", 0.4944, 0.0006, 0.089], ["In", 0.7497, 0.2554, 0.0877], ["Ga", 0.498, 0.5061, 0.0851], ["In", 0.7528, 0.7466, 0.0888], ["As", 0.1108, 0.3743, 0.0415], ["As", 0.3653, 0.1067, 0.0442], ["As", 0.1218, 0.8746, 0.0361], ["As", 0.3924, 0.6343, 0.0374], ["As", 0.62, 0.3807, 0.0415], ["As", 0.8959, 0.1446, 0.0434], ["As", 0.6081, 0.8703, 0.0481], ["As", 0.8832, 0.6167, 0.044], ["Ga", 0.0146, 0.2487, 0.992], ["In", 0.22, 0.022, 0.9836], ["Ga", 0.0225, 0.7113, 0.0017], ["In", 0.2549, 0.4933, 0.0006], ["Ga", 0.4738, 0.2575, 0.0138], ["In", 0.7634, 0.9908, 0.0174], ["Ga", 0.5281, 0.7579, 0.9924], ["In", 0.7249, 0.5365, 0.9966], ["Si", 0.6726, 0.0347, 0.5043], ["O", 0.1384, 0.6925, 0.8026], ["Zr", 0.5261, 0.3912, 0.6886], ["Zr", 0.6221, 0.9933, 0.833], ["O", 0.5917, 0.4889, 0.7365], ["Si", 0.9258, 0.8867, 0.9465], ["O", 0.818, 0.6587, 0.6269], ["O", 0.7669, 0.1896, 0.5875], ["Zr", 0.8182, 0.5426, 0.4873], ["Zr", 0.8675, 0.5106, 0.6008], ["O", 0.539, 0.7113, 0.8839], ["Si", 0.8119, 0.2016, 0.8352], ["Zr", 0.9932, 0.7693, 0.8081], ["O", 0.7257, 0.1659, 0.4996], ["Si", 0.2423, 0.6224, 0.8217], ["O", 0.1426, 0.9873, 0.7235], ["O", 0.7221, 0.9328, 0.7131], ["O", 0.6655, 0.0255, 0.9659], ["O", 0.2442, 0.5383, 0.6573], ["O", 0.3295, 0.4065, 0.5174], ["Zr", 0.6264, 0.8085, 0.7398], ["O", 0.7714, 0.0726, 0.8281], ["O", 0.4785, 0.3745, 0.8959], ["O", 0.9188, 0.0275, 0.5515], ["Zr", 0.0472, 0.1094, 0.5077], ["O", 0.2892, 0.5263, 0.79], ["Si", 0.5323, 0.8449, 0.6486], ["O", 0.8185, 0.8349, 0.5757], ["Zr", 0.5257, 0.2873, 0.8472], ["Si", 0.0168, 0.0015, 0.7417], ["O", 0.706, 0.399, 0.6836], ["O", 0.0075, 0.5605, 0.4731], ["O", 0.9496, 0.354, 0.5739], ["O", 0.739, 0.6852, 0.7352], ["O", 0.4771, 0.8511, 0.9503], ["O", 0.8862, 0.6458, 0.8167], ["O", 0.9875, 0.9581, 0.4804], ["O", 0.909, 0.7438, 0.9493], ["O", 0.1622, 0.0623, 0.5459], ["O", 0.3271, 0.0229, 0.8053], ["Zr", 0.3995, 0.8516, 0.7994], ["Si", 0.8712, 0.6321, 0.9187], ["O", 0.9935, 0.6012, 0.9004], ["Si", 0.9659, 0.3802, 0.6913], ["O", 0.8461, 0.9727, 0.9201], ["O", 0.9258, 0.5006, 0.708], ["O", 0.0578, 0.9059, 0.9303], ["O", 0.9069, 0.3586, 0.6479], ["O", 0.6692, 0.0116, 0.5526], ["Zr", 0.0784, 0.342, 0.6103], ["O", 0.0999, 0.3699, 0.6786], ["Si", 0.7408, 0.0623, 0.9268], ["Zr", 0.7378, 0.2762, 0.6405], ["Zr", 0.1784, 0.0802, 0.6032], ["O", 0.4633, 0.5594, 0.4871], ["Si", 0.6631, 0.7116, 0.8633], ["O", 0.495, 0.409, 0.8092], ["O", 0.4515, 0.9293, 0.8602], ["O", 0.8327, 0.4624, 0.8622], ["O", 0.2172, 0.2787, 0.5785], ["O", 0.3329, 0.2398, 0.8283], ["O", 0.8621, 0.253, 0.7947], ["O", 0.0715, 0.3381, 0.7801], ["O", 0.1061, 0.1491, 0.9641], ["O", 0.3008, 0.8473, 0.7528], ["O", 0.4419, 0.7678, 0.6241], ["O", 0.2019, 0.5342, 0.8559], ["Zr", 0.4454, 0.129, 0.6692], ["Si", 0.2679, 0.9353, 0.718], ["Si", 0.7976, 0.5414, 0.8243], ["O", 0.7722, 0.6942, 0.8935], ["Zr", 0.7945, 0.0204, 0.5908], ["Zr", 0.3956, 0.1617, 0.7702], ["O", 0.9038, 0.5629, 0.5455], ["O", 0.0894, 0.7243, 0.6686], ["O", 0.7765, 0.0937, 0.6548], ["O", 0.5177, 0.9807, 0.6519], ["O", 0.2351, 0.4311, 0.9376], ["Si", 0.7846, 0.7885, 0.6197], ["O", 0.3821, 0.5788, 0.5628], ["O", 0.7881, 0.4718, 0.7833], ["O", 0.3206, 0.1035, 0.6324], ["O", 0.4537, 0.1475, 0.8883], ["Zr", 0.763, 0.5214, 0.7285], ["O", 0.0413, 0.7627, 0.5333], ["O", 0.9825, 0.8923, 0.7683], ["Si", 0.1735, 0.8191, 0.6454], ["O", 0.9078, 0.9164, 0.992], ["O", 0.0592, 0.1816, 0.6234], ["O", 0.7672, 0.1961, 0.9309], ["O", 0.2805, 0.6842, 0.9183], ["O", 0.8198, 0.5163, 0.9413], ["O", 0.8364, 0.7242, 0.4908], ["Zr", 0.0756, 0.6034, 0.5235], ["Zr", 0.3706, 0.3029, 0.931], ["O", 0.9323, 0.2792, 0.7219], ["O", 0.4916, 0.5075, 0.6466], ["O", 0.9301, 0.0149, 0.705], ["O", 0.2484, 0.6198, 0.4993], ["O", 0.2782, 0.2898, 0.7559], ["O", 0.6735, 0.602, 0.8331], ["Zr", 0.4683, 0.5398, 0.7724], ["O", 0.1133, 0.0596, 0.8743], ["Zr", 0.3871, 0.6112, 0.6201], ["O", 0.8437, 0.8942, 0.6457], ["Zr", 0.9047, 0.8571, 0.5207], ["Si", 0.137, 0.6155, 0.6426], ["O", 0.1194, 0.3234, 0.8595], ["O", 0.3561, 0.0442, 0.7189], ["O", 0.0192, 0.1181, 0.7676], ["Zr", 0.3113, 0.0692, 0.8653], ["O", 0.5517, 0.0362, 0.4828], ["Si", 0.2165, 0.3485, 0.5362], ["O", 0.2513, 0.2054, 0.9051], ["O", 0.9343, 0.2375, 0.5027], ["O", 0.2696, 0.8636, 0.6764], ["Zr", 0.4989, 0.0371, 0.9353], ["Zr", 0.08, 0.2161, 0.901], ["O", 0.3902, 0.4814, 0.7219], ["Si", 0.9741, 0.2487, 0.767], ["O", 0.7532, 0.9316, 0.4867], ["O", 0.7408, 0.412, 0.512], ["O", 0.2375, 0.891, 0.8758], ["O", 0.2154, 0.7096, 0.615], ["O", 0.3586, 0.3049, 0.6711], ["O", 0.1165, 0.1048, 0.4509], ["O", 0.4983, 0.7109, 0.7738], ["O", 0.0164, 0.8541, 0.8574], ["O", 0.7052, 0.2746, 0.8552], ["O", 0.3288, 0.0068, 0.9331], ["O", 0.5489, 0.9252, 0.7811], ["Zr", 0.8141, 0.287, 0.5411], ["O", 0.6804, 0.8318, 0.8401], ["O", 0.3767, 0.3595, 0.9895], ["Zr", 0.2608, 0.3856, 0.7049], ["O", 0.5719, 0.2463, 0.6505], ["O", 0.6758, 0.602, 0.4568], ["O", 0.6414, 0.0334, 0.8943], ["O", 0.5321, 0.7916, 0.6934], ["O", 0.9098, 0.2219, 0.8702], ["O", 0.1237, 0.9237, 0.6218], ["O", 0.6299, 0.6603, 0.9739], ["O", 0.5347, 0.1441, 0.8103], ["O", 0.1701, 0.265, 0.5013], ["O", 0.4835, 0.1869, 0.963], ["Si", 0.1058, 0.9232, 0.8841], ["Si", 0.813, 0.9853, 0.6828], ["Zr", 0.213, 0.3633, 0.8132], ["O", 0.0437, 0.5368, 0.6209], ["O", 0.74, 0.4036, 0.5973], ["Zr", 0.3945, 0.7906, 0.8984], ["O", 0.1386, 0.4571, 0.5509], ["O", 0.8597, 0.4215, 0.4444], ["O", 0.1169, 0.6122, 0.9756], ["O", 0.4907, 0.2217, 0.7249], ["Si", 0.3592, 0.5433, 0.5167], ["O", 0.3625, 0.8836, 0.4647], ["Zr", 0.1585, 0.5694, 0.9159], ["O", 0.3406, 0.7135, 0.8346], ["O", 0.6525, 0.8149, 0.6267], ["O", 0.9723, 0.3142, 0.94], ["Zr", 0.8283, 0.3453, 0.9059]]}, "definitions": "The barrier for holes is the channel's valence edge less the insulator's, and that for electrons is the insulator's conduction edge less the channel's. By our own rule, the glass's valence edge passes over one filled level for every 20 anions, which in oxides usually puts it 0.2 to 0.7 eV under the highest, and with nitrogen can put it further. Its conduction edge passes over up to as many empty levels that are spread over fewer than ten atoms.", "run_times": ["r²SCAN and HSE06 on the channel's crystal in our DFT code (8 atoms): 279 s on 16 vCPUs (AMD EPYC).", "melt, quench and vibrations of the glass with PET-MAD, 6 runs (105 atoms): 1,181 to 1,304 s each on 4 vCPUs (Intel Xeon).", "r²SCAN relaxation of the glass in our DFT code, 6 runs (105 atoms): 92 to 478 s each on 16 vCPUs (AMD EPYC, Intel Xeon).", "levels of the glass in our DFT code, once with HSE06 and twice with dielectric-dependent PBE0, 6 runs (105 atoms): 206 to 408 s each on 16 vCPUs (AMD EPYC, Intel Xeon).", "melt and quench of the insulator on the channel with PET-MAD, 10 runs (250 atoms): 950 to 1,869 s each on 16 vCPUs (AMD EPYC, Intel Xeon).", "r²SCAN relaxation of the stack in our DFT code, 10 runs (250 atoms): 314 to 780 s each on 16 vCPUs (AMD EPYC, Intel Xeon)."]}